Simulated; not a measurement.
{"material": "amorphous Si₁O₁.₄₅N₀.₃₆ on InGaSb₂", "family": "amorphous insulators on silicon, germanium and other cubic channels", "design": {"channel": "InGaSb2", "host": "Si", "guest": "Si", "share": 0.1, "nitrogen": 0.2}, "what": "band alignment of amorphous Si₁O₁.₄₅N₀.₃₆ and InGaSb₂(001), as the mean of 10 stacks", "method": "A stack is periodic, with two abrupt interfaces on InGaSb₂(001), and has no native oxide, interlayer, hydrogen or fixed charge. Both of the channel's faces end in Ga and In. The insulator has just enough extra anions to take the electrons of the faces' cut bonds. The channel is an unstrained, ordered cell of eight atoms, and not a random alloy. The insulator was melted and quenched between the faces by the learned potential PET-MAD, with every mass set to 25 u, under restraints that keep the channel whole, its back bonds free of anions, the anions apart and the film unpolarised. Then r²SCAN relaxed it for up to about eight steps at one k-point, with the channel's inner planes held, and lined up the two sides by the potentials at their atoms. The insulator's edges are medians over 6 cells of the glass alone, which PET-MAD quenched and r²SCAN relaxed. They are from PBE0 with 1/ε∞ of exact exchange, in one snapshot of PET-MAD's zero-point and 300 K vibrations. The channel's edges are HSE06's at r²SCAN's lattice, with the valence edge raised as spin–orbit coupling raises r²SCAN's. The code is our DFT code, but for the channel's lattice and spin–orbit shift and the glass's ε∞, which are VASP's. The optical permittivity is from r²SCAN in VASP.", "check_against_measurements": {"summary": "This method failed its check, against internal photoemission from one group on 12 channels and photoemission from seven groups on silicon. Between channels, a change in the insulator's conduction edge over the channel's valence edge was 0.68 eV off (root mean square), where 0.5 was allowed and predicting no change gives 0.70. A change of insulator was 0.69 eV off for electrons, against 0.64, and 0.87 for holes, against 0.92. Without silica, both were about twice as far off as predicting no change. Against internal photoemission, the conduction edges of insulators other than silica lay 0.5 eV too low on silicon, on average, and 0.5 eV too high on germanium. Barriers for holes were 0.7 eV too high on average, and Al₂O₃'s and HfO₂'s on silicon 0.9 to 2.3 eV too high. Nine of the alloy channels weren't compared, SiGe among them. The channel's gap, which the barrier for electrons subtracts, is unchecked, as are the density, the permittivity and the bonds.", "properties": {}}, "caveats": ["The potential feels no long-range field, and it sets where the ions near the interface end up, and so the interface's dipole. Melting eight pairs again in r²SCAN moved their mean barriers by up to 0.7 eV, and the standard errors leave that out.", "A stack has a gap if r²SCAN gives it over 0.3 eV at its one k-point. The others are averaged in, and the mean is unsound if they are the majority.", "By our own rule, a cell is partly crystallised if its cations' strongest Bragg peak is over half a perfect crystal's. Glassy ones have 0.15 to 0.4 of it, and some lie between.", "The hybrid's gaps of these glasses can miss those of real films by about 2 eV either way. Silica's is 9.9 eV against a measured 8.9 (Afanas'ev and Stesmans, 2000)."], "caution": "Some of these results are doubtful; see the notes after them.", "percent_of_stacks_with_a_gap": 50.0, "channel_gap_ev": 0.12, "values": {"electron_barrier_ev": 3.943, "hole_barrier_ev": 3.332, "insulator_gap_ev": 7.395, "density_g_cm3": 2.407, "optical_permittivity": 2.474}, "standard_errors_of_sampling": {"electron_barrier_ev": 0.183, "hole_barrier_ev": 0.163, "insulator_gap_ev": 0.195, "density_g_cm3": 0.061, "optical_permittivity": 0.042}, "standard_deviation_between_stacks_ev": 0.416, "with_the_glass_edges_from": {"r2scan": {"electron_barrier_ev": 3.265, "hole_barrier_ev": 1.426}, "hse06": {"electron_barrier_ev": 3.539, "hole_barrier_ev": 2.165}, "dielectric_dependent_pbe0_at_rest": {"electron_barrier_ev": 4.401, "hole_barrier_ev": 3.495}}, "partly_crystallised_but_counted_with_the_rest": {"stacks": "0 of 10", "cells_of_the_glass": "0 of 6"}, "definitions": "The barrier for holes is the channel's valence edge less the insulator's, and that for electrons is the insulator's conduction edge less the channel's. By our own rule, the glass's valence edge passes over one filled level for every 20 anions, which in oxides usually puts it 0.2 to 0.7 eV under the highest, and with nitrogen can put it further. Its conduction edge passes over up to as many empty levels that are spread over fewer than ten atoms.", "notes_on_the_results": {"caveats": ["The channel has next to no gap in this calculation, and any that the real one has would lower the barrier for electrons."]}, "run_times": ["r²SCAN and HSE06 on the channel's crystal in our DFT code (8 atoms): 296 s on 16 vCPUs (Intel Xeon).", "melt, quench and vibrations of the glass with PET-MAD, 6 runs (121 atoms): 1,526 to 1,768 s each on 4 vCPUs (Intel Xeon).", "r²SCAN relaxation of the glass in our DFT code, 6 runs (121 atoms): 119 to 493 s each on 16 vCPUs (AMD EPYC, Intel Xeon).", "levels of the glass in our DFT code, once with HSE06 and twice with dielectric-dependent PBE0, 6 runs (121 atoms): 172 to 542 s each on 16 vCPUs (AMD EPYC, Intel Xeon).", "melt and quench of the insulator on the channel with PET-MAD, 10 runs (293 atoms): 607 to 1,391 s each on 16 vCPUs (AMD EPYC, Intel Xeon).", "r²SCAN relaxation of the stack in our DFT code, 10 runs (293 atoms): 270 to 1,238 s each on 16 vCPUs (AMD EPYC, Intel Xeon)."]}